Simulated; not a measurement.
{"formula": "KYP2O7", "space_group": "Cmcm", "property": "Seebeck coefficient against doping and temperature", "of": {"carriers": "holes"}, "method": {"name": "Boltzmann equation at a constant relaxation time, on r²SCAN's bands with spin–orbit coupling", "program": "The DFT code and BoltzTraP2 26.3.1", "known_error": "In our only tests with gaps over 1 eV in r²SCAN, on three oxides and TiCoSb, whose gaps reach 2.2 eV, it fell short of all 14 measured coefficients, typically by a third. Our checks add no k-points between the lines that a note describes, so a value can occasionally be off by several times what they show, above all where many bands cross near an edge, as in a supercell."}, "notes": ["Each mass is that of one parabolic band with as many holes and the same conductivity or Seebeck coefficient.", "The values without an axis are for grains of all orientations side by side.", "While one sign of carrier conducts, the coefficient depends on how the relaxation time changes with energy, and not on its length. The second set of values has scattering in proportion to the density of states, which in doped crystals missed measurements by more, nearly always falling short, and sometimes had the wrong sign.", "Doping only moves the Fermi level in the static crystal's bands, which is crude at 10²¹ per cm³. Phonon drag and polarons are left out, and whether the crystal can be so doped or so heated isn't calculated.", "The remaining notes are on the crystal's structure and ground state.", "The gap in r²SCAN is typically 20 to 30% too narrow, by our tests."], "caution": "Some of these results are doubtful; see the notes after them.", "values": {"net_doping_per_cm3": [1e+18, 1e+19, 1e+20, 1e+21], "seebeck_coefficient_microvolt_per_K": {"300 K": [681, 483, 292, 142], "600 K": [794, 596, 399, 211], "900 K": [833, 635, 437, 240]}, "seebeck_coefficient_with_scattering_by_density_of_states_microvolt_per_K": {"300 K": [597, 399, 206, 63], "600 K": [714, 516, 320, 144], "900 K": [776, 578, 381, 192]}, "seebeck_coefficient_by_axis_microvolt_per_K": {"a": {"300 K": [675, 477, 285, 133], "600 K": [786, 588, 391, 204], "900 K": [827, 629, 431, 235]}, "b": {"300 K": [692, 494, 303, 151], "600 K": [800, 602, 405, 214], "900 K": [835, 636, 438, 240]}, "c": {"300 K": [646, 448, 255, 125], "600 K": [null, null, null, null], "900 K": [null, null, null, null]}}, "conductivity_over_relaxation_time_1e18_per_ohm_m_s": {"300 K": [0.0079, 0.079, 0.77, 6.4], "600 K": [0.0059, 0.059, 0.59, 5.5], "900 K": [0.0048, 0.048, 0.48, 4.5]}, "conductivity_over_relaxation_time_by_axis_1e18_per_ohm_m_s": {"a": {"300 K": [0.011, 0.11, 1.1, 8.7], "600 K": [0.008, 0.08, 0.79, 7.2], "900 K": [0.0062, 0.062, 0.62, 5.8]}, "b": {"300 K": [0.011, 0.11, 1.1, 9.7], "600 K": [0.0089, 0.089, 0.89, 8.4], "900 K": [0.0073, 0.073, 0.73, 7.0]}, "c": {"300 K": [0.0013, 0.013, 0.12, 0.75], "600 K": [null, null, null, null], "900 K": [null, null, null, null]}}, "fermi_level_below_the_valence_band_top_eV": {"300 K": [-0.14, -0.08, -0.02, 0.07], "600 K": [-0.35, -0.23, -0.11, 0.02], "900 K": [-0.58, -0.4, -0.22, -0.03]}, "conductivity_mass_in_electron_masses": {"300 K": [3.6, 3.6, 3.7, 4.4], "600 K": [4.8, 4.8, 4.8, 5.2], "900 K": [5.9, 5.9, 5.9, 6.2]}, "seebeck_mass_in_electron_masses": {"300 K": [4.3, 4.3, 4.4, 5.6], "600 K": [5.1, 5.1, 5.2, 5.3], "900 K": [4.6, 4.6, 4.6, 4.5]}, "highest_power_factor_over_relaxation_time_1e10_W_per_m_K2_s": {"300 K": 13, "600 K": 24, "900 K": 26}, "doping_at_that_power_factor_per_cm3": {"300 K": 1e+21, "600 K": 1e+21, "900 K": 1e+21}, "seebeck_coefficient_at_that_power_factor_microvolt_per_K": {"300 K": 142, "600 K": 211, "900 K": 240}, "gap_of_these_bands_eV": 6.03}, "structure": {"cell": {"a": 5.744, "b": 9.21, "c": 12.212}, "sites": [["K", "4c", 0, 0.3027, 0.25], ["Y", "4a", 0, 0, 0], ["P", "8f", 0, 0.3574, 0.6293], ["O", "4c", 0, 0.719, 0.25], ["O", "8f", 0, 0.2301, 0.552], ["O", "16h", 0.2197, 0.4486, 0.6242]], "relaxed_in": "r²SCAN", "starting_structure": "a calculated one from the Materials Project"}, "ground_state": {"method": "r²SCAN", "program": "dft", "energy_above_hull_meV_per_atom": 14, "magnetic_order": "none"}, "notes_on_the_results": {"notes": ["The bands have a gap of 6.03 eV, against a gap of 6.03 eV without spin–orbit coupling.", "The sums count the calculated bands' states within 1.2 eV of the band edges, with BoltzTraP2's limit on the Fermi function's argument (fd._FD_XMAX) set to 60. For the second set, our script finds the mean squared velocity at each energy in bins of 0.005 meV, on up to eight randomly shifted k-meshes.", "BoltzTraP2 interpolated the bands from 189 k-points that symmetry leaves distinct, and misses further points near the edges by about 1 meV. The crystal's lattice planes lie up to 12.2 Å apart, so each k-point near a band edge was put on a line of 12 across the zone, at right angles to those planes. As a check, the sums were repeated with lines of half as many, and with a Fourier series that is smoother from one line to the next, each time with other random shifts. That changes the given tables of Seebeck coefficients and conductivities by 4% or less, with a coefficient's size taken as at least 86 μV/K and at most 500. Any that it changes by over 5%, or doesn't give, is null, as is an axis's coefficient wherever its conductivity is. So is any mass or power factor that rests on one, or itself changes by over 10%, or whose best doping isn't settled.", "The highest power factor is sought among the dopings of 10¹⁷ to 10²¹ per cm³ that give the coefficient the carriers' own sign, and leave the Fermi level within 0.5 eV of the gap. At 300, 600 and 900 K it is still rising at one of those limits."]}, "run_times": {"this_property": ["r²SCAN+SOC single point with band energies, 3 runs (22 atoms, 32 k-points): from 13 s (bands at 32 k-points) to 50 s (bands at 50 k-points) on 16 vCPUs, summing to 84 s.", "r²SCAN+SOC single point with band energies (22 atoms, 32 k-points, bands at 127 k-points): 3.8 min on 16 vCPUs (Intel Xeon).", "BoltzTraP2, band interpolation and Boltzmann transport, 3 runs (22 atoms, 17 bands): from 25 s to 33 s (both of those: 189 irreducible k-points) on 4 vCPUs (AMD EPYC), summing to 90 s.", "Together these used 89 vCPU-minutes."]}}